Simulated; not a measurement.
{"defect": "interstitial F", "place": "0.4 Å into the amorphous InGaZn₄O₇ from interface 2, amorphous InGaZn₄O₇ over amorphous HfO₂", "stack": "amorphous HfO₂ on amorphous InGaZn₄O₇", "series": ["an interstitial at one place by the interface (at atom O188) in a stack of amorphous HfO₂ on amorphous InGaZn₄O₇, by its element"], "model": "The clean cell has 263 atoms and is 11.0 × 11.0 Å in the plane. It repeats 14 Å of amorphous InGaZn₄O₇ and 12 Å of amorphous HfO₂, with no vacuum. The periodic stack has 14 Å of amorphous InGaZn₄O₇ and 12 Å of amorphous HfO₂, with two abrupt interfaces and no hydrogen. Both glasses were melted and quenched together, with walls to keep their cations from mixing, on the learned potential NEP89, and then annealed on the learned potential PET-MAD, while a restraint kept the layers from polarising along the normal. This one was chosen from 10 that r²SCAN relaxed, by their energies, gaps, built-in fields and odd coordinations. r²SCAN aged it by keeping whichever of 560 local disturbances lowered it, and relaxed its atoms and its period at a fixed area. It is one model of many possible local structures.", "method": "Plane-wave PAW DFT in our DFT code, with waves that fade out about a cutoff of 510 eV and end at 561, the one k-point (¼, ¼, ¼) and 0.01 eV of Gaussian smearing. The meta-GGA r²SCAN and the screened hybrid HSE06 each relaxed all the atoms, at a fixed lattice. The learned potential PET-MAD, which knows no charge, relaxed 78 starts near this site and proposed 32 forms. Rough neutral single points, and then the relaxed states' orbitals, suggested which charges could be stable with the Fermi level between about -0.2 and 4.1 eV on HSE06's scale below. No charge past ±4 was tried, nor past ±2 in a cell that differs from the clean one only by an O atom or an added H. r²SCAN relaxed the likeliest forms, and some that were built by rule, with the charge +2, +1, 0 or −1. In each charge that it held, it also relaxed any new form among the lowest two that another learned potential found from those forms and 32 or more distortions. That search had two rounds, whose starts and forms are counted together, repeats included. The second had more and other distortions, and handed up to twice as many forms to r²SCAN. HSE06 relaxed the lowest of them and further starts, with the charge +1, 0 or −1. Each charge's lowest state was then solved again, in every functional, with a free spin and a search for lower electronic states. A charge counts only if it stays at the defect. Its periodic images are removed by this study's own solution of Komsa and Pasquarello's model, with a Gaussian charge and a fitted dipole between layers of calculated permittivity, lined up at the far atoms. As a check, HSE06 relaxed each state again in a cell of twice the area, without that search. A layer's band edges are calculated apart, in the same functional on a k-mesh, and lined up by the potential at its inner atoms. They are the bulk material's, and lack a thin layer's confinement, though a monolayer's are those of the lone sheet. A crystal's have r²SCAN's shift from spin–orbit coupling, which nothing else has, and a glass's lie in the tails of its bands. No energy has vibrations or temperature.", "known_errors": "Against 10 measured levels of dangling bonds at Si and SiC under SiO₂, HSE06 was 0.58 eV off on average (28% of the gap). That failed our check, as it did no better between like cases than predicting no change. On Si its +1/0 levels were on average 0.31 eV too low (28%), and its 0/−1 levels 0.13 eV too high (12%). On SiC those of a C adatom over a second-layer C, which may not be the measured centre, were 2.01 eV too high (62%). Against 46 measured levels of main-group defects in bulk crystals, placed in the middle of such stacks' channels, HSE06 gave a value for 43, and was 0.13 eV off on average (7% of the gap). That missed our marks, but beat predicting no change between like cases. Against 24 measured levels of transition metals placed likewise, HSE06 was 0.18 eV off on average (13% of the gap). That passed our check. Against 9 measured levels in insulators, which are less surely assigned, HSE06 gave a value for 7, and was 0.54 eV off on average (8% of the insulator's calculated gap), mostly too low. That missed our marks, but beat predicting no change between like cases. Against 36 measured valence offsets at insulators, HSE06 was 0.73 eV off on average (36% of their size), mostly too low. That missed our marks, but beat predicting no change between like cases. HSE06's isotropic hyperfine couplings were a median of 22% from 9 measured ones. That missed our marks, but beat predicting no change between like cases. A 4×4 k-mesh moved r²SCAN's formation energies of seven defects by up to 0.03 eV (about 1%) in a stack on Si that is 12 Å wide, and a Si vacancy's by 0.18 eV (about 5%) in one of 11 Å. The search for forms had one round unless the method says two, and it can miss a lower one, above all in a glass. After one round, a harder search put some charge over 0.1 eV lower in r²SCAN in 18 of 70 random defects, by 0.55 eV on average (19% of those formation energies) and up to 1.3. After two, a third round did so in 8 of 50 others, by 0.47 eV on average (23% of those formation energies) and up to 1.0. A state with fewer than two unpaired electrons had our DFT code's light search for lower electronic states, and its standard one lowered none of 180 such states. In 139 defects, VASP's r²SCAN levels on the same structures differed by 0.02 eV on average (0.8% of the first layer's HSE06 gap).", "notes": ["In HSE06 these atoms have left their sites in the clean stack, by up to 2.4 Å: in charge +1 and 0, O188. The energies and levels of such a charge include that rearrangement.", "In charge 0 the atoms ended in different forms in HSE06 and r²SCAN, so part of their difference is one of structure.", "In HSE06's charge +1 the stack's own anions have bonded to each other (O188–O214), which takes two holes. A level that makes such a bond may be the stack's own, and the search reaches it beside only some defects.", "In HSE06's charge +1 and 0 the added atom has pushed one of the stack's own over 2 Å away. The place given is the added atom's, and the trap may lie several Å from it.", "In a cell of twice the area, charge 0 relaxed to other bonds, which is part of its change there.", "A level within about 1 eV of an edge of amorphous InGaZn₄O₇ may be that of a carrier which the glass traps by itself, beside the defect.", "In charge −1 it lies 0.9 Å into the amorphous HfO₂ from interface 2, amorphous InGaZn₄O₇ over amorphous HfO₂.", "At a level outside the gap of amorphous InGaZn₄O₇, one of the two charges would in time give its carrier to those bands. It stays at the defect here, since this thin cell's gap is wider or its own atoms hold it."], "conventions": "Edges, levels and orbitals count from each functional's own valence edge of amorphous InGaZn₄O₇, where that layer comes nearest to the defect. A formation energy has the Fermi level there, and exchanges atoms with F₂ molecules. Atoms keep their numbers in the clean stack. The near atoms' places count from the defect's centre, with z across the layers. Each is at its periodic image nearest that, so a bond may cross the cell's edge. An IAO charge is an atom's charge in our DFT code's intrinsic atomic orbitals. A distortion includes any shift of whole layers against each other, which so small a cell can exaggerate.", "band_edges_eV": {"HSE06": {"amorphous InGaZn₄O₇": {"valence": 0.0, "conduction": 2.47}, "amorphous HfO₂": {"valence": -0.02, "conduction": 5.53}}, "HISS": {"amorphous InGaZn₄O₇": {"valence": 0.0, "conduction": 3.4}, "amorphous HfO₂": {"valence": -0.05, "conduction": 6.3}}, "TASK": {"amorphous InGaZn₄O₇": {"valence": 0.0, "conduction": 2.25}, "amorphous HfO₂": {"valence": -0.2, "conduction": 5.12}}, "r²SCAN": {"amorphous InGaZn₄O₇": {"valence": 0.0, "conduction": 1.32}, "amorphous HfO₂": {"valence": -0.13, "conduction": 4.31}}}, "lowest held charges as the Fermi level rises through the gap of amorphous InGaZn₄O₇": {"HSE06": ["+1", "−1"], "HISS": ["+1", "−1"], "TASK": ["+1", "−1"], "r²SCAN": ["+1", "−1"]}, "charge_transition_levels": [{"charges": "+1/0", "eV": {"HSE06": 2.52, "HISS": 3.07, "TASK": 1.39, "r²SCAN": 1.31}, "against amorphous InGaZn₄O₇": {"over the conduction edge": ["HSE06"], "in the gap": ["HISS", "TASK", "r²SCAN"]}, "in_HSE06": {"both_charges_can_be_the_lowest": false, "mass_weighted_distortion_angstrom_root_u": 18.2, "note": "The two charges differ in their bonds, so the distortion and any relaxation energy include that rebonding, which may have a barrier.", "from the edges of amorphous InGaZn₄O₇, eV": {"over_valence": 2.52, "under_conduction": -0.04}, "from the edges of amorphous HfO₂, eV": {"over_valence": 2.54, "under_conduction": 3.02}, "eV in a cell of twice the area": 2.42}}, {"charges": "+1/−1", "eV": {"HSE06": 1.71, "HISS": 2.14, "TASK": 0.76, "r²SCAN": 0.78}, "against amorphous InGaZn₄O₇": {"in the gap": ["HSE06", "HISS", "TASK", "r²SCAN"]}, "in_HSE06": {"both_charges_can_be_the_lowest": true, "mass_weighted_distortion_angstrom_root_u": 26.0, "note": "The two charges differ in their bonds, so the distortion and any relaxation energy include that rebonding, which may have a barrier.", "from the edges of amorphous InGaZn₄O₇, eV": {"over_valence": 1.71, "under_conduction": 0.76}, "from the edges of amorphous HfO₂, eV": {"over_valence": 1.73, "under_conduction": 3.82}, "eV in a cell of twice the area": 1.74}}, {"charges": "0/−1", "eV": {"HSE06": 0.91, "HISS": 1.22, "TASK": 0.14, "r²SCAN": 0.24}, "against amorphous InGaZn₄O₇": {"in the gap": ["HSE06", "HISS", "TASK", "r²SCAN"]}, "in_HSE06": {"both_charges_can_be_the_lowest": false, "mass_weighted_distortion_angstrom_root_u": 23.2, "note": "The two charges differ in their bonds, so the distortion and any relaxation energy include that rebonding, which may have a barrier.", "from the edges of amorphous InGaZn₄O₇, eV": {"over_valence": 0.91, "under_conduction": 1.57}, "from the edges of amorphous HfO₂, eV": {"over_valence": 0.93, "under_conduction": 4.63}, "at the fixed atoms of charge 0": {"vertical_level_eV": 2.98, "relaxation_energy_eV": 2.08}, "eV in a cell of twice the area": 1.05}}], "U = E(q+1) + E(q−1) − 2E(q), in eV, by q": {"0": {"HSE06": -1.61, "HISS": -1.85, "TASK": -1.25, "r²SCAN": -1.07}}, "charge_states": [{"charge": "+1", "formation_energy_eV": {"HSE06": -3.1, "HISS": -3.66, "r²SCAN": -2.42}, "in_HSE06": {"net_spin_moment_mu_B": 0, "atoms": [{"atom": "F264", "bonds_angstrom": {"Hf180": 2.107, "Hf148": 2.161}, "bond_angles_degrees": [117.9], "iao_charge": -0.54}, {"atom": "Zn42", "bonds_angstrom": {"O198": 1.864, "O259": 1.994, "O193": 2.014}, "bond_angles_degrees": [89.9, 126.7, 141.3], "iao_charge": 1.47, "iao_charge_in_the_clean_stack": 1.48}, {"atom": "O188", "bonds_angstrom": {"O214": 1.458, "Hf148": 2.266, "Hf166": 2.347, "Hf180": 2.367}, "bond_angles_degrees": [67.1, 69.6, 95.9, 104.2, 114.5, 159.5], "iao_charge": -0.44, "iao_charge_in_the_clean_stack": -0.91}], "new_bonds_angstrom": {"Ga3–O67": 2.15, "Hf148–F264": 2.16, "Hf166–O188": 2.35, "Hf180–F264": 2.11, "O188–O214": 1.46}, "broken_bonds_angstrom": {"Zn42–O188": 4.58}, "largest_move_of_a_host_atom_angstrom": {"within 5 Å": 2.34, "beyond": 0.2}, "included_correction_for_periodic_images_eV": 0.05, "near_atoms_angstrom": {"F264": [0.02, -0.03, -0.09], "Zn42": [-1.65, -0.42, 1.34], "Hf148": [1.22, 1.65, -0.75], "Hf180": [-0.43, -1.53, -1.5], "O197": [2.35, 0.3, 0.62], "O259": [-1.36, -2.1, 0.31], "O188": [0.79, 0.25, -2.48], "Zn51": [1.2, 0.46, 2.29], "O253": [-2.04, -0.23, -1.73], "O193": [-0.11, -0.9, 2.55], "O209": [-0.69, 2.41, -1.11], "O226": [0.83, 2.35, 1.17], "O198": [-2.48, 1.24, 1.2], "O214": [2.2, 0.29, -2.12], "Zn61": [0.11, -2.66, 1.62], "Zn38": [-1.02, 2.39, 1.81], "O141": [1.32, -2.46, -1.7], "Hf166": [2.0, 1.46, -4.08]}}, "change of HSE06's formation energy in a cell of twice the area, eV": 0.01, "higher_forms_without_the_electronic_search": {"r²SCAN": [{"eV_higher": 0.53, "net_spin_moment_mu_B": 0, "new_bonds_angstrom": {"O115–Hf177": 2.29, "O141–Hf171": 2.13, "O141–Hf173": 2.21, "O141–O248": 1.49, "Hf151–O231": 2.52, "Hf160–F264": 2.18, "Hf180–F264": 2.07}, "broken_bonds_angstrom": {"Zn54–O206": 2.5, "O141–Hf160": 4.13, "O141–Hf180": 3.37}}, {"eV_higher": 0.59, "net_spin_moment_mu_B": 0, "new_bonds_angstrom": {"In18–O226": 2.45, "Zn38–O188": 1.97, "Zn51–O188": 2.19, "Zn52–O226": 2.09, "Hf148–F264": 2.17, "Hf180–F264": 2.05, "O188–O226": 1.46}, "broken_bonds_angstrom": {"Zn38–O226": 2.7, "Zn42–O188": 3.17, "Zn51–O226": 2.6, "Hf148–O226": 3.09, "Hf180–O188": 4.52}}, {"eV_higher": 0.69, "net_spin_moment_mu_B": 0, "new_bonds_angstrom": {"Zn27–F264": 1.98, "Zn58–F264": 1.95, "Zn61–F264": 2.09, "O90–O134": 1.5}, "broken_bonds_angstrom": {"Zn27–O90": 2.88, "Zn58–O90": 4.34}}, {"eV_higher": 1.99, "net_spin_moment_mu_B": 0, "new_bonds_angstrom": {"Zn58–F264": 2.05, "Zn61–F264": 2.11, "Hf180–O214": 2.61, "Hf180–F264": 2.11}, "broken_bonds_angstrom": {"Zn58–O90": 2.59, "Zn60–O223": 2.54}}, {"eV_higher": 2.51, "net_spin_moment_mu_B": 0, "new_bonds_angstrom": {"Zn58–F264": 2.08, "Zn61–F264": 2.09, "Hf180–F264": 2.09}}]}}, {"charge": "0", "formation_energy_eV": {"HSE06": -0.58, "HISS": -0.59, "r²SCAN": -1.1}, "in_HSE06": {"net_spin_moment_mu_B": 1, "atoms": [{"atom": "F264", "bonds_angstrom": {"Hf180": 2.08, "Hf148": 2.226}, "bond_angles_degrees": [107.2], "iao_charge": -0.54}, {"atom": "O188", "bonds_angstrom": {"Hf179": 2.177, "Hf148": 2.211, "Hf180": 2.292}, "bond_angles_degrees": [100.7, 104.6, 119.6], "iao_charge": -0.53, "iao_charge_in_the_clean_stack": -0.91}, {"atom": "O209", "bonds_angstrom": {"Hf173": 2.143, "Hf179": 2.168, "Hf148": 2.195}, "bond_angles_degrees": [97.9, 102.4, 120.8], "iao_charge": -0.74, "iao_charge_in_the_clean_stack": -0.78}, {"atom": "Zn42", "bonds_angstrom": {"O198": 1.868, "O193": 2.011, "O259": 2.02}, "bond_angles_degrees": [90.6, 128.7, 136.1], "iao_charge": 1.47, "iao_charge_in_the_clean_stack": 1.48}, {"atom": "O70", "bonds_angstrom": {"Hf177": 2.034, "Hf151": 2.119, "Hf157": 2.343}, "bond_angles_degrees": [102.3, 104.1, 140.5], "iao_charge": -0.82, "iao_charge_in_the_clean_stack": -0.83}, {"atom": "Hf153", "bonds_angstrom": {"O115": 2.016, "O69": 2.028, "O194": 2.058, "O184": 2.094, "O200": 2.169, "O224": 2.339, "O94": 2.629}, "iao_charge": 1.53, "iao_charge_in_the_clean_stack": 1.52}, {"atom": "O119", "bonds_angstrom": {"Hf152": 2.024, "Hf165": 2.05, "Hf180": 2.095}, "bond_angles_degrees": [94.8, 127.1, 138.0], "iao_charge": -0.73, "iao_charge_in_the_clean_stack": -0.77}, {"atom": "Hf171", "bonds_angstrom": {"O94": 1.922, "O75": 2.041, "O88": 2.076, "O248": 2.116, "O247": 2.122}, "iao_charge": 1.54, "iao_charge_in_the_clean_stack": 1.5}], "new_bonds_angstrom": {"Ga3–O67": 2.16, "O94–Hf153": 2.63, "O133–Hf144": 2.38, "Hf148–F264": 2.23, "Hf179–O188": 2.18, "Hf180–F264": 2.08}, "broken_bonds_angstrom": {"Zn42–O188": 4.02, "O70–Hf153": 2.9, "O119–Hf171": 3.03, "Hf144–O200": 3.15, "Hf166–O207": 2.83}, "largest_move_of_a_host_atom_angstrom": {"within 5 Å": 2.21, "beyond": 0.49}, "hirshfeld_spins": {"O188": 0.63, "O209": 0.26}, "hyperfine_couplings_MHz": [{"atom": "O188", "isotope": "O-17", "isotropic": -40.7, "principal_values": [-259.8, 68.6, 69.1]}, {"atom": "O209", "isotope": "O-17", "isotropic": -42.9, "principal_values": [-136.3, 3.5, 4.1]}, {"atom": "O119", "isotope": "O-17", "isotropic": -12.1, "principal_values": [-25.9, -5.2, -5.2]}, {"atom": "F264", "isotope": "F-19", "isotropic": -6.1, "principal_values": [-18.2, -15.1, 14.9]}], "localised_orbitals": [{"eV": 2.73, "spin": "down", "filling": 0.0, "share_on_the_near_atoms": 0.85, "largest_shares": {"O188": 0.56, "O209": 0.23}}], "included_correction_for_periodic_images_eV": 0.0, "near_atoms_angstrom": {"F264": [0.0, 0.0, 0.0], "Hf180": [-0.57, -1.32, -1.5], "Hf148": [1.24, 1.58, -0.95], "Zn42": [-1.7, -0.41, 1.39], "O188": [-0.43, 0.86, -2.2], "O197": [2.36, 0.28, 0.51], "Zn51": [1.17, 0.49, 2.18], "O259": [-1.43, -2.08, 0.29], "O193": [-0.11, -0.89, 2.54], "O226": [0.92, 2.32, 1.13], "O209": [-0.74, 2.52, -0.85], "O253": [-2.51, -0.41, -1.56], "O198": [-2.5, 1.25, 1.14], "O141": [1.15, -2.33, -1.56], "Zn38": [-0.97, 2.4, 1.63], "Zn61": [0.07, -2.63, 1.57], "O214": [2.05, 0.34, -2.47], "Hf179": [-2.43, 1.67, -1.9], "O119": [-0.82, -1.22, -3.58], "O88": [-1.86, -2.93, -2.15], "Hf152": [-2.83, -1.04, -3.51], "Hf173": [-0.3, 4.27, -2.01], "Hf165": [0.36, -1.31, -5.26], "Hf151": [3.36, 3.81, -2.39], "Hf171": [-1.61, -4.14, -3.82], "O248": [0.15, -5.19, -3.32], "O247": [-3.07, -2.81, -4.62], "Hf177": [2.08, -4.61, -3.94], "O224": [-4.48, 3.42, -3.99], "O75": [-0.88, -3.81, -5.69], "O70": [3.31, 4.81, -4.26], "O94": [-2.83, 5.41, -4.1], "O69": [-5.17, -4.59, -3.88], "Hf157": [2.97, 4.36, -6.53], "O184": [4.76, 3.51, -6.05], "O194": [-3.56, 4.19, -6.48], "O200": [-4.13, -4.26, -6.59], "Hf153": [-5.07, 5.14, -5.46], "O115": [4.45, -5.03, -6.54]}}, "change of HSE06's formation energy in a cell of twice the area, eV": -0.08, "higher_forms_without_the_electronic_search": {"HSE06": [{"eV_higher": 0.09, "net_spin_moment_mu_B": 1, "new_bonds_angstrom": {"Ga3–O67": 2.12, "Zn30–O263": 2.09, "Zn51–O93": 2.17, "O94–Hf153": 2.6, "O133–Hf144": 2.32, "Hf148–F264": 2.73, "Hf183–F264": 2.03}, "broken_bonds_angstrom": {"Zn51–O197": 2.46, "O70–Hf153": 2.93, "Hf144–O200": 3.16}}], "r²SCAN": [{"eV_higher": 0.06, "net_spin_moment_mu_B": 1, "new_bonds_angstrom": {"O94–Hf153": 2.65, "O133–Hf144": 2.41, "Hf148–F264": 2.23, "Hf179–O188": 2.17, "Hf180–F264": 2.09}, "broken_bonds_angstrom": {"Zn42–O188": 4.02, "O70–Hf153": 2.88, "O119–Hf171": 3.03, "Hf144–O200": 3.08}}, {"eV_higher": 0.89, "net_spin_moment_mu_B": 1, "new_bonds_angstrom": {"Zn58–F264": 2.19, "O141–Hf177": 2.25, "Hf160–F264": 2.23, "Hf171–O227": 2.42, "Hf179–O198": 2.62, "Hf180–F264": 2.09}, "broken_bonds_angstrom": {"Ga3–O67": 2.73, "Zn57–O141": 2.88, "O70–Hf153": 2.89, "O75–Hf165": 3.22, "O119–Hf171": 3.3, "Hf160–O227": 3.48}}, {"eV_higher": 0.95, "net_spin_moment_mu_B": 1, "new_bonds_angstrom": {"Zn58–F264": 2.15, "Zn61–F264": 2.12, "Hf180–F264": 2.04}}]}}, {"charge": "−1", "formation_energy_eV": {"HSE06": 0.33, "HISS": 0.62, "r²SCAN": -0.86}, "in_HSE06": {"net_spin_moment_mu_B": 0, "atoms": [{"atom": "F264", "bonds_angstrom": {"Hf183": 2.004}, "iao_charge": -0.53}, {"atom": "O70", "bonds_angstrom": {"Hf177": 2.03, "Hf151": 2.147, "Hf157": 2.323}, "bond_angles_degrees": [102.4, 104.1, 142.0], "iao_charge": -0.81, "iao_charge_in_the_clean_stack": -0.83}, {"atom": "Hf153", "bonds_angstrom": {"O115": 2.02, "O69": 2.025, "O194": 2.057, "O184": 2.102, "O200": 2.175, "O224": 2.318, "O94": 2.621}, "iao_charge": 1.52, "iao_charge_in_the_clean_stack": 1.52}, {"atom": "Hf144", "bonds_angstrom": {"O187": 2.029, "O69": 2.081, "O206": 2.145, "O186": 2.157, "O212": 2.245, "O133": 2.3, "O247": 2.328}, "iao_charge": 1.56, "iao_charge_in_the_clean_stack": 1.59}, {"atom": "O200", "bonds_angstrom": {"Hf172": 2.063, "Hf159": 2.093, "Hf153": 2.175}, "bond_angles_degrees": [102.4, 108.9, 148.6], "iao_charge": -0.78, "iao_charge_in_the_clean_stack": -0.79}], "new_bonds_angstrom": {"Zn30–O263": 2.12, "O94–Hf153": 2.62, "O133–Hf144": 2.3, "Hf183–F264": 2.0}, "broken_bonds_angstrom": {"O70–Hf153": 2.94, "Hf144–O200": 3.15}, "largest_move_of_a_host_atom_angstrom": {"within 5 Å": 0.47, "beyond": 0.48}, "included_correction_for_periodic_images_eV": 0.02, "near_atoms_angstrom": {"O188": [0.07, -0.13, -0.27], "Zn42": [-1.45, -0.33, 1.02], "Hf148": [1.23, 1.45, -0.87], "Hf180": [-0.46, -1.56, -1.51], "O197": [2.42, 0.25, 0.61], "Zn51": [1.21, 0.47, 2.18], "O226": [0.8, 2.23, 1.15], "O193": [-0.11, -0.88, 2.5], "O259": [-1.41, -2.23, 0.24], "O209": [-0.66, 2.3, -1.2], "O253": [-2.18, -0.29, -1.65], "O214": [1.63, 0.16, -2.5], "O198": [-2.43, 1.27, 1.21], "Zn61": [0.09, -2.63, 1.55], "Zn38": [-0.98, 2.38, 1.84], "O141": [1.22, -2.62, -1.7], "F264": [3.98, 0.89, -1.29], "O186": [-4.38, -1.95, -2.39], "Hf151": [3.35, 3.8, -2.35], "Hf183": [5.41, -0.51, -1.25], "O133": [4.6, -0.7, -3.33], "O206": [3.76, -3.25, -3.48], "O247": [-3.07, -2.76, -4.64], "Hf177": [2.06, -4.62, -3.93], "O212": [-4.35, -0.64, -4.88], "O224": [-4.49, 3.43, -4.02], "O70": [3.27, 4.78, -4.25], "Hf144": [-5.35, -2.54, -4.22], "O94": [-2.84, 5.48, -4.1], "O69": [-5.17, -4.58, -3.86], "Hf159": [-2.47, -3.03, -6.94], "O187": [4.73, -2.28, -6.01], "Hf157": [2.96, 4.37, -6.52], "O184": [4.76, 3.53, -6.06], "O194": [-3.58, 4.21, -6.49], "O200": [-4.15, -4.23, -6.58], "Hf153": [-5.07, 5.16, -5.45], "O115": [4.43, -5.01, -6.51], "Hf172": [5.3, -3.59, -7.78]}}, "change of HSE06's formation energy in a cell of twice the area, eV": 0.06, "higher_forms_without_the_electronic_search": {"HSE06": [{"eV_higher": 0.06, "net_spin_moment_mu_B": 0, "new_bonds_angstrom": {"Ga3–O67": 2.07, "In18–O226": 2.41, "Zn30–O263": 2.0, "Zn38–O209": 2.27, "Zn51–O93": 2.06, "Zn51–F264": 2.02, "Zn52–O134": 2.13, "Zn54–O120": 2.23, "Zn58–F264": 1.96, "Zn61–F264": 2.1, "Zn65–O126": 2.0, "O94–Hf153": 2.78, "Hf171–O202": 2.53, "Hf179–O198": 2.45, "Hf183–O197": 2.15}, "broken_bonds_angstrom": {"Zn25–O87": 2.8, "Zn30–O126": 3.4, "Zn51–O197": 3.79, "Zn58–O197": 2.88, "Zn65–O221": 3.16, "O119–Hf171": 3.23, "Hf147–O229": 3.01}}], "r²SCAN": [{"eV_higher": 0.2, "net_spin_moment_mu_B": 0, "new_bonds_angstrom": {"Zn38–O209": 2.25, "Zn42–F264": 2.17, "Hf148–F264": 2.24, "Hf155–O253": 2.79, "Hf179–O188": 2.05, "Hf180–F264": 2.14}, "broken_bonds_angstrom": {"Zn42–O188": 3.86, "Hf181–O251": 2.83}}, {"eV_higher": 0.38, "net_spin_moment_mu_B": 0, "new_bonds_angstrom": {"In18–O226": 2.47, "Zn30–O263": 2.15, "Zn51–O93": 2.05, "Zn51–F264": 1.97, "Zn52–O134": 2.19, "Zn54–O120": 2.11, "Zn56–O79": 2.28, "Zn58–F264": 2.02, "Zn61–F264": 2.09, "Hf171–O202": 2.67, "Hf179–O198": 2.45, "Hf183–O197": 2.17}, "broken_bonds_angstrom": {"Zn25–O87": 2.78, "Zn51–O197": 3.7, "O119–Hf171": 3.14, "Hf147–O229": 2.93}}, {"eV_higher": 1.27, "net_spin_moment_mu_B": 0, "new_bonds_angstrom": {"Zn30–O263": 2.28, "Zn58–F264": 2.15, "O141–Hf177": 2.26, "Hf160–F264": 2.18, "Hf171–O202": 2.61, "Hf180–F264": 2.08}, "broken_bonds_angstrom": {"Ga3–O67": 2.68, "O119–Hf171": 3.12, "Hf147–O229": 2.89, "Hf160–O227": 3.32}}]}}], "charges_tried_and_not_held": {"r²SCAN": {"+2": "the charge or a change of bonds went elsewhere in the stack"}}, "agreement_of_the_functionals": {"formation_energies_of_one_sign": "2 of 3"}, "run_times": ["r²SCAN relaxation in our DFT code, 20 runs (263 to 264 atoms): 108 to 3,818 s each on 16 vCPUs (AMD EPYC, AMD EPYC 9755, Intel Xeon).", "search of the defect's forms with the learned potential PET-MAD, 2 runs (264 atoms): 357 to 409 s each on 16 vCPUs (AMD EPYC).", "r²SCAN single point with a search for lower states in our DFT code, 4 runs (263 to 264 atoms): 173 to 1,128 s each on 32 vCPUs (AMD EPYC, Intel Xeon).", "r²SCAN rough single points on the proposed forms in our DFT code, 5 runs (264 atoms): 267 to 651 s each on 16 vCPUs (Intel Xeon).", "relaxations with a learned potential, and not DFT, 6 runs (264 atoms): 5 to 14 s each on one shared H100.", "r²SCAN relaxation in our DFT code, 11 runs (263 to 264 atoms): 15 to 32 s each on one H100.", "r²SCAN single point with a search for lower states in our DFT code (264 atoms): 20 s on one H100.", "HSE06 relaxation in our DFT code, 2 runs (263 to 526 atoms): 42 to 44 s each on one H200.", "HSE06 single point with a search for lower states in our DFT code (263 atoms): 1,211 s on 32 vCPUs (AMD EPYC).", "HSE06 relaxation in our DFT code, 8 runs (264 to 527 atoms): 24 to 211 s each on one H100.", "HSE06 single point with a search for lower states in our DFT code, 4 runs (264 atoms): 63 to 75 s each on one H100.", "HISS single point with a search for lower states in our DFT code, 3 runs (264 atoms): 81 to 117 s each on one H100.", "HISS single point with a search for lower states in our DFT code (263 atoms): 1,617 s on 32 vCPUs (AMD EPYC).", "TASK single point with a search for lower states in our DFT code, 3 runs (264 atoms): 21 to 23 s each on one H100.", "TASK single point with a search for lower states in our DFT code (263 atoms): 174 s on 32 vCPUs (AMD EPYC)."]}